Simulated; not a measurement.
{"material": "Pd5TlP", "space_group": "P4/mmm (123)", "method": "Plane-wave PAW DFT in our DFT code, on a perfect, fully ordered crystal, which may really be disordered, or stable only at another pressure or temperature. The main method, r²SCAN, relaxed it at 0 K within its space group, and searched its primitive cell for a lower electronic or magnetic state. Its Fermi surface is in r²SCAN, PBEsol, LAK (the meta-GGA of Lebeda, Aschebrock and Kümmel), HSE06 and r²SCAN with spin–orbit coupling, all from that structure and any moments, with no further search. Spin–orbit coupling is left out unless it's named. The interpolated bands were cut into sheets at a row of energies, for a thermal mean at 295 K, and Chambers's formula was summed over the electrons' semiclassical orbits on them, without magnetic breakdown. Except in any section on phonons, the scattering isn't calculated. Every state is assumed to have either the same mean free path λ or the same relaxation time, whose size then cancels from the weak-field Hall coefficient.", "definitions": "The Hall tensor R is that of E = (R B) × J, and is negative for electrons. Its mean is a third of its trace. The Hall density is 1/|eR|, from that mean, and counts the carriers only for a single round pocket. ρλ is the resistivity times an equal path, and its mean is that of the mean conductivity. The Hall mobility is the size of the mean R over the mean resistivity, so in an anisotropic metal it mixes directions. It's left out where the anisotropy is extreme, or puts it above the mobility for every choice of axes. The ballistic conductance is per area of the named plane. x lies along a, y in the plane of a and b, and z at right angles to both.", "tests": "Our tests, as shares of a Hall tensor's largest component (or of 0.5e-10 m³/C, if that is more), for assumed scattering: in the main method, finer meshes and sheets moved about 4,000 metals' tensors at 0 K by a median 0.3%, about one in 100 by over 10%, and the worst by 56%. Our own sum over the triangles stands in for the orbits where the usual sheets failed, where ρλ differs over tenfold between directions, or where the tensors at 0 and 295 K lie very far apart. In PBEsol, VASP with BoltzTraP2 repeated 131 cells of up to 8 atoms within a median 2.5% for equal paths and 5% for equal times, though a tenth were over about 20% off, and the worst 73%. The finer settings moved the mean transverse magnetoresistance at 100 T nm by a median 0.3% of itself and up to 20%, where it's over 0.001%. HSE06's k-mesh is twice as coarse as the others', and neither it nor the phonons' meshes were tested.", "lab_check": "Our Hall coefficients missed their lab check, which was fixed beforehand for equal paths. In 15 nonmagnetic compounds at room temperature, two of them silicides and none an aluminide, the main method's differed from the measured ones by a median 59%, with one sign wrong, and 5 of 14 elements' signs were wrong too. For equal times the compounds' differed by 57%, with no sign wrong. With the phonons' own scattering they differed by 39%, with no sign wrong, in the 14 that gave a value. Most of the measurements are of films or were read off figures, and three doubtful ones were left out. Other studies of three of our worst misses, which we looked for only afterwards, differ from those used by up to tenfold and lie nearer to ours, so these figures may overstate our errors up to twofold.", "series": ["Crystals in P4/mmm with 1 P, 1+4 Pd and 1 X in the primitive cell: Hall coefficients", "Crystals in P4/mmm with 1+4 Pd, 1 Tl and 1 X in the primitive cell: Hall coefficients"], "doubts": ["Some of these results are doubtful; see the notes after them."], "with_the_phonons'_scattering": "Its phonons weren't calculated, so its stability is unchecked too.", "Hall_coefficient_at_295_K_for_assumed_scattering_1e-10_m3_C": {"r²SCAN": {"equal_mean_free_paths": {"field along a": -3.64, "field along c": 6.03, "mean": -0.417}, "equal_relaxation_times": {"field along a": 1.54, "field along c": 4.04, "mean": 2.38}}, "PBEsol": {"equal_mean_free_paths": {"field along a": -3.42, "field along c": 6.35, "mean": -0.162}, "equal_relaxation_times": {"field along a": 1.97, "field along c": 3.74, "mean": 2.56}}, "LAK": {"equal_mean_free_paths": {"field along a": -3.91, "field along c": 5.44, "mean": -0.793}, "equal_relaxation_times": {"field along a": 0.896, "field along c": 4.05, "mean": 1.95}}, "HSE06": {"equal_mean_free_paths": {"field along a": -4.23, "field along c": 5.7, "mean": -0.921}, "equal_relaxation_times": {"field along a": 1.3, "field along c": 4.17, "mean": 2.25}}, "r²SCAN with spin–orbit coupling": {"equal_mean_free_paths": {"field along a": -3.76, "field along c": 4.97, "mean": -0.85}, "equal_relaxation_times": {"field along a": 1.35, "field along c": 3.19, "mean": 1.96}}}, "its_mean_for_equal_paths": {"sign": "All 5 methods with a value have it negative, though they share that assumption.", "range_across_methods_1e-10_m3_C": 0.759, "as_percent_of_their_mean_size": 120.0, "equal_times_give_the_opposite_sign_in": ["r²SCAN", "PBEsol", "LAK", "HSE06", "r²SCAN with spin–orbit coupling"]}, "by_band_in_r²SCAN_for_equal_paths": {"about": "The bands near the Fermi level, upwards in energy, but for those with next to no part. Two that a screw axis sticks together on a face of the zone count as one.", "bands": [{"percent_of_the_conductivity": 46.7, "part_of_the_mean_Hall_coefficient_1e-10_m3_C": 7.34}, {"percent_of_the_conductivity": 53.3, "part_of_the_mean_Hall_coefficient_1e-10_m3_C": -7.74}, {"percent_of_the_conductivity": 0.0, "part_of_the_mean_Hall_coefficient_1e-10_m3_C": -0.016}]}, "magnetoresistance": {"about": "The rise of the resistivity in a field, in % and to no finer than 0.001, for equal paths. It depends only on the field times the path. A mean is over fields and currents along x, y and z. These values have no lab check.", "transverse_mean": {"r²SCAN": {"100 T nm": 1.1, "1000 T nm": 39.0}, "PBEsol": {"100 T nm": 1.1, "1000 T nm": 40.0}, "LAK": {"100 T nm": 1.0, "1000 T nm": 37.0}, "HSE06": {"100 T nm": 1.0, "1000 T nm": 37.0}, "r²SCAN with spin–orbit coupling": {"100 T nm": 0.96, "1000 T nm": 39.0}}, "longitudinal_mean": {"r²SCAN": {"100 T nm": 0.26, "1000 T nm": 9.6}, "PBEsol": {"100 T nm": 0.25, "1000 T nm": 9.8}, "LAK": {"100 T nm": 0.27, "1000 T nm": 9.2}, "HSE06": {"100 T nm": 0.27, "1000 T nm": 9.4}, "r²SCAN with spin–orbit coupling": {"100 T nm": 0.26, "1000 T nm": 10.0}}, "in_r²SCAN_at_100_T_nm": {"field along x": {"current along x": 0.36, "current along y": 1.5, "current along z": 0.86}, "field along y": {"current along x": 1.5, "current along y": 0.36, "current along z": 0.86}, "field along z": {"current along x": 0.78, "current along y": 0.78, "current along z": 0.068}}}, "Fermi_surface": {"r²SCAN": {"rho_lambda_1e-16_ohm_m2": {"along a": 40.4, "along c": 23.4, "mean": 32.5}, "mean_speed_1e5_m_s": 7.09, "ballistic_conductance_1e15_S_m2": {"(001)": 0.284, "(100)": 0.194, "(110)": 0.21, "(101)": 0.22, "(111)": 0.22}}, "PBEsol": {"rho_lambda_1e-16_ohm_m2": {"along a": 41.2, "along c": 22.5, "mean": 32.3}, "mean_speed_1e5_m_s": 6.81, "ballistic_conductance_1e15_S_m2": {"(001)": 0.289, "(100)": 0.191, "(110)": 0.207, "(101)": 0.222, "(111)": 0.219}}, "LAK": {"rho_lambda_1e-16_ohm_m2": {"along a": 39.4, "along c": 24.6, "mean": 32.8}, "mean_speed_1e5_m_s": 7.0, "ballistic_conductance_1e15_S_m2": {"(001)": 0.276, "(100)": 0.197, "(110)": 0.213, "(101)": 0.218, "(111)": 0.22}}, "HSE06": {"rho_lambda_1e-16_ohm_m2": {"along a": 41.0, "along c": 25.1, "mean": 33.9}, "mean_speed_1e5_m_s": 8.33, "ballistic_conductance_1e15_S_m2": {"(001)": 0.271, "(100)": 0.192, "(110)": 0.206, "(101)": 0.212, "(111)": 0.212}}, "r²SCAN with spin–orbit coupling": {"rho_lambda_1e-16_ohm_m2": {"along a": 40.8, "along c": 23.3, "mean": 32.6}, "mean_speed_1e5_m_s": 6.96, "ballistic_conductance_1e15_S_m2": {"(001)": 0.283, "(100)": 0.192, "(110)": 0.207, "(101)": 0.22, "(111)": 0.218}}}, "at_0_K": {"Hall_coefficient_1e-10_m3_C": {"r²SCAN": {"equal_mean_free_paths": {"field along a": -3.67, "field along c": 6.0, "mean": -0.442}, "equal_relaxation_times": {"field along a": 1.56, "field along c": 4.02, "mean": 2.38}}}, "largest_change_of_a_component_with_finer_meshes_and_sheets_in_r²SCAN": {"equal_mean_free_paths": {"1e-10_m3_C": 0.007, "percent_of_the_largest_component": 0.1}, "equal_relaxation_times": {"1e-10_m3_C": 0.017, "percent_of_the_largest_component": 0.4}}}, "copper_calculated_likewise": {"Hall_coefficient_at_295_K_1e-10_m3_C": {"with_the_phonons'_scattering": {"r²SCAN": -0.399, "PBEsol": -0.389, "RPBE": -0.477}, "equal_mean_free_paths": {"r²SCAN": -0.357, "PBEsol": -0.358, "LAK": -0.35, "HSE06": -0.375}, "equal_relaxation_times": {"r²SCAN": -0.452, "PBEsol": -0.453, "LAK": -0.444, "HSE06": -0.472}}, "transverse_magnetoresistance_at_100_T_nm_percent": {"r²SCAN": 0.027, "PBEsol": 0.027, "LAK": 0.027, "HSE06": 0.028}}, "structure_in_r²SCAN": {"conventional_cell": {"lengths_A": [3.9642, 3.9642, 7.0683], "angles_deg": [90.0, 90.0, 90.0]}, "primitive_vectors_A": [[3.9642, 0.0, 0.0], [0.0, 3.9642, 0.0], [0.0, 0.0, 7.0683]], "fractional_sites": [["Pd", 0.0, 0.0, 0.0], ["Pd", 0.0, 0.5, 0.3034], ["Pd", 0.5, 0.0, 0.3034], ["Pd", 0.0, 0.5, 0.6966], ["Pd", 0.5, 0.0, 0.6966], ["Tl", 0.5, 0.5, 0.0], ["P", 0.0, 0.0, 0.5]]}, "notes_on_the_results": {"doubts": ["The mean Hall coefficient's sign depends on the scattering: r²SCAN's for equal paths is the opposite of that for equal times, and so may be wrong.", "In r²SCAN its bands' parts of the mean Hall coefficient for equal paths nearly cancel, so unequal scattering could change even its sign."]}, "run_times": ["r²SCAN relaxation of the crystal, with a search for lower electronic states, in our DFT code (7 atoms): 82 s on 32 vCPUs (AMD EPYC 9755).", "r²SCAN Fermi sheets at 295 K, with their orbits in a magnetic field, in our DFT code (7 atoms): 78 s on 16 vCPUs (Intel Xeon).", "r²SCAN Fermi sheets at 0 K, with their orbits in a magnetic field, in our DFT code, 2 runs (7 atoms): 12 to 31 s each on 16 vCPUs (AMD EPYC, Intel Xeon).", "PBEsol Fermi sheets at 295 K, with their orbits in a magnetic field, in our DFT code (7 atoms): 23 s on 16 vCPUs (AMD EPYC).", "LAK Fermi sheets at 295 K, with their orbits in a magnetic field, in our DFT code (7 atoms): 46 s on 16 vCPUs (AMD EPYC).", "HSE06 Fermi sheets at 295 K, with their orbits in a magnetic field, in our DFT code (7 atoms): 72 s on 16 vCPUs (Intel Xeon).", "r²SCAN with spin–orbit coupling Fermi sheets at 295 K, with their orbits in a magnetic field, in our DFT code (7 atoms): 175 s on 16 vCPUs (Intel Xeon)."]}